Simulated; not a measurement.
{"formula": "LuV2O6", "space_group": "P-1", "property": "surface energy and band edges", "of": {"face": "(0 0 1)", "termination": "O, with O at 0.24 Å and V at 0.63 Å beneath it as cut"}, "method": {"name": "r²SCAN+U (U = 1 eV on V) on a slab", "program": "dft", "known_error": "Magnets with a gap are untested, and on ten faces of other crystals ionisation energies were on average 0.8 eV too low in r²SCAN and 0.4 eV off in HSE06, and up to 1.7 and 1.1 too low. No slab in those tests had a U."}, "notes": ["The slab was started in the crystal's magnetic order, and no other was tried at the face.", "The band edges are the crystal's own, and leave out the face's states in the gap.", "The moments are sizes, for each element's outermost atoms, however deep those lie. Each is within a sphere whose radius is about 0.4 of its atom's shortest bond, so a change in that bond at the face changes the value by that alone.", "The cut breaks 6.4 Lu–O (2.36 Å) and 6.4 V–O (1.81 Å) bonds per nm², for the two new faces together.", "The slab is bare and stoichiometric. A learned potential (PET-OMat) chose its cut and starting positions, from which r²SCAN+U relaxed it, with its middle held. A reconstruction may have been missed.", "The remaining notes are on the crystal's structure and ground state.", "r²SCAN+U can choose the wrong magnetic order, or give one to a crystal that really has none.", "A U can give moments to a compound with one d electron that really has none, as it does the metal SrVO₃, and VO₂, whose ions really pair.", "With a U, an order of the d orbitals can distort a crystal far more than it really does."], "caution": "Some of these results are doubtful; see the notes after them.", "values": {"surface_energy_J_per_m2": 0.89, "ionisation_energy_eV": 5.79, "electron_affinity_eV": 4.54, "gap_at_face_eV": 1.1, "empty_surface_states_below_conduction_bottom_eV": 0.15, "tensile_surface_stress_averaged_over_directions_N_per_m": 2.2, "outer_atoms_move_out_from_slab_middle_A": {"O": -0.12}, "moment_within_spheres_of_topmost_atoms_μB": {"V": 0.68}, "their_moment_within_spheres_in_the_crystal_μB": {"V": 0.01}}, "structure": {"cell": {"a": 5.083, "b": 6.584, "c": 7.247, "alpha": 74.67, "beta": 69.52, "gamma": 69.78}, "sites": [["Lu", "2i", 0.0266, 0.0337, 0.2197], ["V", "2i", 0.2476, 0.3572, 0.3547], ["V", "2i", 0.2823, 0.3794, 0.8333], ["O", "2i", 0.1415, 0.3836, 0.1238], ["O", "2i", 0.1774, 0.4487, 0.5865], ["O", "2i", 0.188, 0.1199, 0.8971], ["O", "2i", 0.1988, 0.1053, 0.4491], ["O", "2i", 0.3478, 0.7061, 0.2243], ["O", "2i", 0.381, 0.6923, 0.7439]], "relaxed_in": "r²SCAN+U (U = 1 eV on V)", "starting_structure": "a calculated one from the Alexandria database", "slab": {"atoms": 108, "thickness_A": 20.1, "surface_cell": {"a": 5.08, "b": 12.37, "gamma": 87.5}}}, "ground_state": {"method": "r²SCAN+U", "program": "dft", "energy_above_hull_meV_per_atom": 65, "magnetic_order": "antiferromagnetic", "kind_of_order_is_decided_in_this_method": false}, "notes_on_the_results": {"notes": ["A calculation of the band edges in HSE06 failed.", "In the slab's middle, the orbitals that have a U started from the crystal's own filling. Near its faces they went on from a thinner slab's, which had started from that too. The free atoms were slightly shaken. Some or all of the outer V ions ended in another filling than the crystal's. The outer ions' other fillings weren't searched, and one may lie lower.", "Another cut of this face gives 0.84 J/m².", "The remaining notes are on the crystal's structure and ground state.", "The crystal's relaxation began in space group C2/m with 9 atoms in the primitive cell, and didn't keep that symmetry.", "Against the structure on which the magnetic orders were first compared, the lowest one's relaxation strains the crystal by up to 1.5% and shifts atoms by up to 0.30 Å."]}, "run_times": {"this_property": ["The learned potential PET-OMat, first guess at the structure, which DFT may not use (36 atoms): 12 s on 4 vCPUs (AMD EPYC).", "The learned potential PET-OMat, screening and relaxations of candidate slabs, 6 runs: from 11 s (at most 96 atoms) to 13 min (at most 200 atoms, 9 faces) on 16 vCPUs (AMD EPYC), summing to 27 min.", "r²SCAN+U relaxation in a fixed cell, 12 runs (spin-polarised): from 86 s (36 atoms, 36 k-points, 7 steps) to 8.9 min (180 atoms, 4 k-points, cell with vacuum, 8 steps) on 16 vCPUs, summing to 48 min.", "r²SCAN+U single point, 16 runs (spin-polarised): from 25 s (36 atoms, 36 k-points) to 5.2 min (180 atoms, 6 k-points, cell with vacuum) on 16 vCPUs (AMD EPYC), summing to 25 min.", "r²SCAN+U single point with band energies, 5 runs (spin-polarised): from 20 s (36 atoms, 20 k-points, bands at 1 k-point) to 14 min (180 atoms, 6 k-points, bands at 17 k-points, cell with vacuum) on 16 vCPUs (AMD EPYC), summing to 32 min.", "HSE06 single point with band energies (36 atoms, 20 k-points, bands at 4 k-points, spin-polarised): 1.8 min on 32 vCPUs (AMD EPYC).", "HSE06 single point, unfinished, 2 runs (72 atoms, spin-polarised, cell with vacuum): 10 h (6 k-points) and 10 h (3 k-points) on 16 vCPUs (AMD EPYC).", "HSE06 single point, 2 runs (spin-polarised, cell with vacuum): 54 min (72 atoms, 3 k-points) and 3.5 h (108 atoms, 4 k-points) on 32 vCPUs.", "Together these used 496 vCPU-hours.", "These runs were for 5 cuts of its faces together."]}}